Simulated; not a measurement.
{"formula": "Ba2Al7Si", "space_group": "P-4m2", "property": "surface energy and work function", "of": {"face": "(0 0 1)", "terminations": ["half a plane of Ba, with Al at 1.36 Å and AlSi at 2.70 Å beneath it as cut", "half a plane of Ba, with Al at 1.35 Å and 2 Al at 2.81 Å beneath it as cut"]}, "method": {"name": "r²SCAN on a slab", "program": "dft", "known_error": "In our r²SCAN tests, work functions were 0.2 eV too low on average and up to 0.7 (37 faces of 16 crystals), and five elements' mean surface energies within 21% of measurement; compounds' are untested."}, "notes": ["The surface stress is rough: in our test on one face of a metal, it went from 0.8 to 1.9 N/m with the mesh and the thickness.", "The cut leaves half of one plane on each side, and a face that ends in a whole plane can have very different values.", "The cut breaks 33.1 Ba–Al (3.52 to 3.63 Å), 4.7 Al–Al (2.71 Å) and 4.7 Ba–Si (3.55 Å) bonds per nm², for the two new faces together.", "The slab's two sides differ, so its energy and stress are their means, and any pair of numbers is in the order of the terminations.", "The slab is bare and stoichiometric. A learned potential (PET-OMat) chose its cut and starting positions, from which r²SCAN relaxed it, with its middle held. A reconstruction may have been missed, and no other thickness was tried."], "values": {"mean_surface_energy_J_per_m2": 1.01, "work_function_eV": [2.56, 2.51], "mean_tensile_surface_stress_averaged_over_directions_N_per_m": 1.3, "outer_atoms_move_out_from_slab_middle_A": [{"Ba": -0.17}, {"Ba": -0.17}]}, "structure": {"cell": {"a": 4.599, "c": 11.025}, "sites": [["Ba", "2g", 0, 0.5, 0.2549], ["Al", "1a", 0, 0, 0], ["Al", "1b", 0.5, 0.5, 0], ["Al", "1c", 0.5, 0.5, 0.5], ["Al", "2g", 0, 0.5, 0.6221], ["Al", "2g", 0, 0.5, 0.868], ["Si", "1d", 0, 0, 0.5]], "relaxed_in": "r²SCAN", "starting_structure": "a calculated one from the Alexandria database", "slab": {"atoms": 20, "thickness_A": 11.0, "surface_cell": {"a": 4.6, "b": 9.2, "gamma": 90.0}}}, "ground_state": {"method": "r²SCAN", "program": "dft", "energy_above_hull_meV_per_atom": 46, "magnetic_order": "none"}, "notes_on_the_results": {"notes": ["Another cut of this face gives 1.05 J/m², as the mean of its two sides."]}, "run_times": {"this_property": ["The learned potential PET-OMat, first guess at the structure, which DFT may not use (10 atoms): 12 s on 4 vCPUs (AMD EPYC).", "The learned potential PET-OMat, screening and relaxations of candidate slabs, 3 runs (at most 112 atoms): from 26 s (1 face) to 6.0 min (13 faces) on 16 vCPUs, summing to 6.9 min.", "r²SCAN relaxation in a fixed cell, 4 runs (cell with vacuum): from 8 s (10 atoms, 64 k-points, 4 steps) to 48 s (40 atoms, 18 k-points, 5 steps) on 16 vCPUs, summing to 2.1 min.", "r²SCAN single point, 4 runs: from 32 s (10 atoms, 144 k-points, cell with vacuum) to 5.0 min (40 atoms, 45 k-points, cell with vacuum) on 4 vCPUs (Intel Xeon), summing to 8.4 min.", "r²SCAN single point, 4 runs: from 12 s (10 atoms, 864 k-points) to 37 s (30 atoms, 60 k-points, cell with vacuum) on 16 vCPUs (Intel Xeon), summing to 97 s.", "Together these used 3.4 vCPU-hours.", "These runs were for 4 cuts of its faces together."]}}